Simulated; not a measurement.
{"formula": "La2YPt4Ge3", "space_group": "P-4m2", "property": "relaxed structure and formation energy", "method": {"name": "r²SCAN", "program": "our DFT code", "known_error": "On alloys and other crystals with few anions or none in our tests, it missed measured formation enthalpies by 0.05 eV per atom and volumes by 1.5% on average. Its competing phases and elements may have used any of our builds. Put on one zero, their energies agreed within 0.13 meV per atom in nine of ten, but about one magnetic run in fifty ended in another state."}, "notes": ["A learned potential took the relaxation's first steps, and DFT finished it. No distortion of lower symmetry was looked for, except any that an order of spins or orbitals brings, so the crystal may be unstable against one.", "The values with spin–orbit coupling rest on a further run, with no atom moved. All the others leave it out. In our tests on six compounds, our DFT code and VASP differed by 0.01 eV per atom on average in the coupling's effect on the formation energy.", "The hull is built from a list of measured and predicted phases of these elements, in the same method. Most of those were relaxed by a learned potential and then loosely by DFT, which in a few left the potential's cell as it was.", "In our tests the cohesive energies of 22 transition metals missed by 0.4 eV per atom on average, and a compound carries its elements' errors in proportion.", "The states at the Fermi level are averaged over about 0.1 eV.", "A label such as Pt1 counts that element's sites, in the structure's order.", "The formation energy is relative to double hcp La, hcp Y (ferromagnetic in r²SCAN, unlike the real metal; the moments lower that metal by about 40 meV per Y atom), fcc Pt and diamond Ge.", "Our list of phases has no other structure of this formula, so none was compared."], "structure": {"cell": {"a": 4.328, "c": 11.166}, "sites": [["La", "2g", 0, 0.5, 0.2741], ["Y", "1a", 0, 0, 0], ["Pt", "1c", 0.5, 0.5, 0.5], ["Pt", "1d", 0, 0, 0.5], ["Pt", "2g", 0, 0.5, 0.8421], ["Ge", "1b", 0.5, 0.5, 0], ["Ge", "2g", 0, 0.5, 0.6202]], "relaxed_in": "r²SCAN", "before_relaxation": {"source": "a calculated one from the Alexandria database", "space_group": "P-4m2", "cell": {"a": 4.375, "c": 11.135}, "sites": [["La", "2g", 0, 0.5, 0.2748], ["Y", "1a", 0, 0, 0], ["Pt", "1c", 0.5, 0.5, 0.5], ["Pt", "1d", 0, 0, 0.5], ["Pt", "2g", 0, 0.5, 0.8428], ["Ge", "1b", 0.5, 0.5, 0], ["Ge", "2g", 0, 0.5, 0.6195]]}}, "values": {"formation_energy_eV_per_atom": -1.061, "energy_above_hull_meV_per_atom": 111, "cohesive_energy_eV_per_atom": 5.7, "band_gap_eV": 0.0, "states_at_fermi_level_per_eV_per_atom": 0.68, "unenhanced_sommerfeld_coefficient_mJ_per_K2_per_mol_of_atoms": 1.61, "density_g_per_cm3": 10.84, "volume_Å3_per_atom": 20.92, "magnetic_order": "none", "formation_energy_with_spin_orbit_eV_per_atom": -1.043, "band_gap_with_spin_orbit_eV": 0.0, "states_at_fermi_level_with_spin_orbit_per_eV_per_atom": 0.67, "dimensions_of_bonding": 3, "is_polar": false, "nearest_neighbours_Å": {"Pt–Ge": 2.48, "Y–Pt": 2.79, "La–Ge": 3.28}, "neighbours": {"La": "6 Ge (4 at 3.28 and 2 at 3.75 Å), 8 Pt at 3.32 Å and 2 Y at 3.75 Å [1 more Ge at 3.86 Å]", "Y": "4 Pt at 2.79 Å, 4 Ge at 3.06 Å and 4 La at 3.75 Å [distorted cuboctahedron]", "Pt1 and Pt2": "4 Ge at 2.55 Å, 4 Pt at 3.06 Å and 4 La at 3.32 Å", "Pt3": "3 Ge (1 at 2.48 and 2 at 2.79 Å), 2 Y at 2.79 Å and 4 La at 3.32 Å", "Ge1": "4 Pt at 2.79 Å, 4 Y at 3.06 Å and 4 La at 3.75 Å [distorted cuboctahedron]", "Ge2": "5 Pt (1 at 2.48 and 4 at 2.55 Å) and 4 La at 3.28 Å [1 more La at 3.86 Å]"}, "lowest_mixture_of_other_formulas": [{"formula": "LaPtGe", "space_group": "I4_1md", "share_of_atoms": 0.45, "formation_energy_eV_per_atom": -1.206, "structure_is_from": "the Materials Project"}, {"formula": "LaPt2Ge2", "space_group": "P2_1/c", "share_of_atoms": 0.25, "formation_energy_eV_per_atom": -1.045, "structure_is_from": "the Materials Project"}, {"formula": "YPt2", "space_group": "Cmcm", "share_of_atoms": 0.15, "formation_energy_eV_per_atom": -1.216, "structure_is_from": "our own calculations"}, {"formula": "YPtGe", "space_group": "Pmmn", "share_of_atoms": 0.15, "formation_energy_eV_per_atom": -1.237, "structure_is_by_analogy": true}], "energy_above_that_mixture_meV_per_atom": 111}, "notes_on_the_results": {"notes": ["The YPt₂ in the mixture lies 45 meV per atom below a measured form, which is in space group Fd-3m (COD 2310882).", "No lower state came from starting with parallel or opposed spins."]}, "run_times": {"relaxation_and_ground_state": ["The learned potential PET-MAD, first guess at the structure, which DFT may not use (10 atoms): 16 s on 4 vCPUs (Intel Xeon).", "Our DFT code, r²SCAN single point, 8 runs: from 13 s (10 atoms, 144 k-points, light settings) to 64 s (20 atoms, 72 k-points, spin-polarised, light settings) on 4 vCPUs (Intel Xeon), summing to 4.3 min.", "Our DFT code, r²SCAN single point, 2 runs (20 atoms, 72 k-points, spin-polarised, light settings): 21 to 22 s each on 16 vCPUs (AMD EPYC).", "Our DFT code, r²SCAN relaxation (10 atoms, 196 k-points, 5 steps): 17 s on 16 vCPUs (Intel Xeon).", "Our DFT code, r²SCAN single point with band energies (10 atoms, 256 k-points, bands at 121 k-points): 36 s on 16 vCPUs (Intel Xeon).", "Our DFT code, r²SCAN single point with density of states (10 atoms, 147 k-points, 1,176-point k-mesh for the density of states): 9 s on 16 vCPUs (AMD EPYC).", "Our DFT code, r²SCAN+SOC single point with density of states (10 atoms, 147 k-points, 1,176-point k-mesh for the density of states): 36 s on 16 vCPUs (AMD EPYC).", "Together these used 56 vCPU-minutes."]}}